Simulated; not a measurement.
{"formula": "LaZn3Ga3", "space_group": "P2_1/m", "property": "orbital make-up of the electronic states", "method": {"name": "r²SCAN, with Löwdin's projections of the states", "program": "our DFT code", "known_error": "In our tests on 61 crystals, our DFT code and VASP agreed within 0.05 eV on a centre and 1 point on a share nine times in ten, but another choice of orbitals often changes a share by 10 to 60% of itself, and typically moves a centre by 0.1 eV, or by 0.3 for an early metal's d and 0.7 for a metal's p."}, "notes": ["Our DFT code projects the states on free atoms' orbitals, made orthogonal by Löwdin's method, and our own script averages over energy, so counts and shares are approximate.", "A shell's centre is the mean energy of the middle 80% of its filled states, over all its element's atoms, and its marks are the means around their 10% and 90% points. Its count includes its share of the bonds, so a formally empty shell has one too.", "In our tests against measurement (in arXiv:1505.05245 and arXiv:2007.11150), r²SCAN put the d states of Zn and Cd 1.6 to 3.2 eV too high.", "Energies are from the Fermi level, and states are counted down to −12 eV, or −17 for La 5d, Zn 3d, Ga 4s and Ga 4p. A shell may have gaps between its marks, so its centre is a mean and needn't be a level. Weight in a distant band can pull a mark far out, and the centre too.", "Densities of states are of both spins, and are converged to about 5%, except beside narrow peaks and in dips. Those at the Fermi level are averaged over about 0.1 eV, so beside a steep edge they take in its tail.", "The rest of the states lies in shells that aren't named, such as most elements' outer s, or in no orbital, as between the atoms. Most metals' empty p shells aren't projected on, so their neighbours' counts and shares take in part of that weight.", "The d shell of La is wide enough to take in part of the neighbours' states, so its weight in the filled states and at the Fermi level can be too high.", "The f shell of La is empty in the free atom, so its count is mixed in from other states, and its weight in the filled states and at the Fermi level depends much on the projection."], "values": {"filled_shells": {"La 5d": {"electrons_per_atom": 2.4, "centre_eV": -2.53, "lower_mark_eV": -7.2, "upper_mark_eV": -0.5}, "La 4f": {"electrons_per_atom": 0.2, "centre_eV": -1.47, "lower_mark_eV": -4.8, "upper_mark_eV": -0.2}, "Zn 3d": {"electrons_per_atom": 9.9, "centre_eV": -7.87, "lower_mark_eV": -8.4, "upper_mark_eV": -7.4}, "Ga 4s": {"electrons_per_atom": 1.3, "centre_eV": -6.54, "lower_mark_eV": -9.5, "upper_mark_eV": -2.5}, "Ga 4p": {"electrons_per_atom": 2.6, "centre_eV": -3.14, "lower_mark_eV": -7.8, "upper_mark_eV": -0.7}}, "states_at_the_fermi_level_per_eV_per_atom": 0.27, "mean_states_per_eV_per_atom_in_ranges_from_the_fermi_level": {"−1.5 to 0 eV": 0.36, "−0.3 to 0 eV": 0.27, "0 to 0.3 eV": 0.25, "0 to 1.5 eV": 0.38}, "shares_at_the_fermi_level_percent": {"Ga 4p": 46, "La 5d": 24, "Ga 4s": 6, "La 4f": 6, "Zn 3d": 2, "the rest": 17}, "states_at_the_fermi_level_per_eV_per_atom_of_its_element": {"La 5d": 0.45, "La 4f": 0.11, "Zn 3d": 0.01, "Ga 4s": 0.04, "Ga 4p": 0.29}}, "structure": {"cell": {"a": 7.179, "b": 4.309, "c": 9.156, "beta": 112.34}, "sites": [["La", "2e", 0.137, 0.25, 0.2397], ["Zn", "2e", 0.2422, 0.25, 0.8794], ["Zn", "2e", 0.4562, 0.25, 0.6781], ["Zn", "2e", 0.5566, 0.25, 0.1677], ["Ga", "2e", 0.0412, 0.25, 0.5809], ["Ga", "2e", 0.6379, 0.25, 0.4852], ["Ga", "2e", 0.7174, 0.25, 0.9555]], "relaxed_in": "r²SCAN", "starting_structure": "a calculated one from the Alexandria database"}, "ground_state": {"method": "r²SCAN", "program": "our DFT code", "energy_above_hull_meV_per_atom": 65, "magnetic_order": "none"}, "notes_on_the_results": {"notes": ["Within 1.5 eV of the Fermi level the density of states, per eV and atom and averaged over about 0.1 eV, is highest (0.57) at the upper end of that range. Within 1.5 eV of the Fermi level it is lowest (0.25) at +0.20 eV."]}, "run_times": {"this_property": ["Our DFT code, r²SCAN single point with density of states (14 atoms, 240 k-points, 1,200-point k-mesh for the density of states): 69 s on 16 vCPUs (AMD EPYC)."]}}